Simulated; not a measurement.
{"formula": "K2TlInI4", "space_group": "P2/m", "property": "orbital make-up of the electronic states", "method": {"name": "r²SCAN+rVV10, with Löwdin's projections of the states", "program": "our DFT code", "known_error": "In our tests on 61 crystals, our DFT code and VASP agreed within 0.05 eV on a centre and 1 point on a share nine times in ten, but another choice of orbitals often changes a share by 10 to 60% of itself, and typically moves a centre by 0.1 eV, or by 0.3 for an early metal's d and 0.7 for a metal's p."}, "notes": ["Our DFT code projects the states on free atoms' orbitals, made orthogonal by Löwdin's method, and our own script averages over energy, so counts and shares are approximate.", "A shell's centre is the mean energy of the middle 80% of its filled states, over all its element's atoms, and its marks are the means around their 10% and 90% points. Its count includes its share of the bonds, so a formally empty shell has one too.", "Energies are from the valence-band top, and states are counted down to −17 eV. A shell may have gaps between its marks, so its centre is a mean and needn't be a level. Weight in a distant band can pull a mark far out, and the centre too.", "The shares of the highest filled and the lowest empty state are means over any states that are degenerate with them. Those within 0.3 eV can differ, since a flatter band nearby can outweigh that state.", "The rest of the states lies in shells that aren't named, such as most elements' outer s, or in no orbital, as between the atoms. Most metals' empty p shells aren't projected on, so their neighbours' counts and shares take in part of that weight.", "These states are calculated without spin–orbit coupling, which would split I 5p, In 5p and Tl 6p.", "The remaining notes are on the crystal's structure and ground state.", "Without spin–orbit coupling, the gap in r²SCAN+rVV10 of a halide of Tl or Pb is typically about 10% too narrow.", "With spin–orbit coupling a gap in r²SCAN+rVV10 is usually too narrow, so it needn't be nearer the real one than the gap without."], "structure": {"cell": {"a": 8.519, "b": 4.92, "c": 8.602, "beta": 109.29}, "sites": [["K", "1a", 0, 0, 0], ["K", "1e", 0.5, 0.5, 0], ["Tl", "1f", 0, 0.5, 0.5], ["In", "1g", 0.5, 0, 0.5], ["I", "2m", 0.2512, 0, 0.7507], ["I", "2n", 0.2509, 0.5, 0.2499]], "relaxed_in": "r²SCAN+rVV10", "starting_structure": "a calculated one from the Alexandria database"}, "values": {"filled_shells": {"K 3p": {"electrons_per_atom": 6.0, "centre_eV": -13.33, "lower_mark_eV": -13.4, "upper_mark_eV": -13.2}, "Tl 6s": {"electrons_per_atom": 2.0, "centre_eV": -4.2, "lower_mark_eV": -4.9, "upper_mark_eV": -0.7}, "Tl 6p": {"electrons_per_atom": 0.9, "centre_eV": null, "lower_mark_eV": null, "upper_mark_eV": -1.7}, "In 5s": {"electrons_per_atom": 2.0, "centre_eV": -2.51, "lower_mark_eV": -4.0, "upper_mark_eV": -0.1}, "In 5p": {"electrons_per_atom": 0.9, "centre_eV": null, "lower_mark_eV": null, "upper_mark_eV": -1.7}, "I 5p": {"electrons_per_atom": 5.5, "centre_eV": -1.71, "lower_mark_eV": -2.8, "upper_mark_eV": -0.8}}, "shares_within_0.3_eV_of_the_valence_band_top_percent": {"I 5p": 58, "In 5s": 38, "the rest": 3}, "shares_within_0.3_eV_of_the_conduction_band_bottom_percent": {"In 5p": 40, "Tl 6p": 30, "I 5p": 3, "the rest": 27}, "shares_of_the_highest_filled_state_percent": {"I 5p": 62, "In 5s": 35, "Tl 6s": 1, "the rest": 2}, "shares_of_the_lowest_empty_state_percent": {"In 5p": 36, "Tl 6p": 29, "the rest": 35}}, "ground_state": {"method": "r²SCAN+rVV10", "program": "our DFT code", "energy_above_hull_meV_per_atom": 29, "magnetic_order": "none"}, "notes_on_the_results": {"notes": ["Part of Tl 6p lies far down, among the s bands, which pull its lower mark down to −11.8 eV, and can pull its centre too, which comes out at −3.45 eV, so neither is given as a value.", "Part of In 5p lies far down, among the s bands, which pull its lower mark down to −11.9 eV, and can pull its centre too, which comes out at −3.29 eV, so neither is given as a value.", "The highest energy at which K 3p holds most of the states is −13.24 eV, and the next band begins 1.15 eV above that."]}, "run_times": {"this_property": ["Our DFT code, r²SCAN+rVV10 single point with density of states (8 atoms, 45 k-points, 539-point k-mesh for the density of states): 33 s on 16 vCPUs (Intel Xeon)."]}}